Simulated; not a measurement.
{"formula": "SbTeI", "space_group": "C2/m", "property": "an insulator's gap by self-consistent GW, the same whatever the starting functional", "method": {"name": "QSGW, starting from the crystal as relaxed in r²SCAN+rVV10", "program": "VASP 6.6.1; our DFT code", "as_run": ["QSGW, by VASP on top of our DFT code's G₀W₀, on the structure that r²SCAN+rVV10 relaxed in our DFT code, without spin–orbit coupling or phonons. Starting from HSE06, the levels and orbitals are iterated in both G and the screening."], "by_quantity": ["band gap, least direct gap: QSGW"], "in_general": "Quasiparticle self-consistent GW iterates the levels and orbitals until they reproduce themselves, so it doesn't depend on the starting functional. Its screening lacks the attraction between electrons and holes and is too weak, so its gaps were 0.55 eV wider than measured ones on average over 154 crystals (Großmann and colleagues, 2025). Spin–orbit coupling and phonons, which both narrow gaps, are left out. Our DFT code calculates the first step and VASP the further cycles. Our own scripts extrapolate the first step in plane waves and k-points, add the cycles' change, corrected for their coarse mesh, and interpolate onto denser bands.", "caveats": ["It is sometimes given in P-1, a subgroup of this structure's C2/m."]}, "notes": ["QSGW, by VASP on top of our DFT code's G₀W₀, on the structure that r²SCAN+rVV10 relaxed in our DFT code, without spin–orbit coupling or phonons. Starting from HSE06, the levels and orbitals are iterated in both G and the screening."], "structure": {"cell": {"a": 13.865, "b": 4.25, "c": 9.355, "beta": 129.02}, "sites": [["Sb", "4i", 0.1322, 0, 0.2553], ["Te", "4i", 0.1761, 0, 0.5955], ["I", "4i", 0.4193, 0, 0.1359]], "relaxed_in": "r²SCAN+rVV10", "starting_structure": "a measured one from the Crystallography Open Database"}, "values": {"band_gap_by_QSGW_in_eV": 1.57, "least_direct_gap_by_QSGW_in_eV": 1.98}, "notes_on_the_results": {"notes": ["Band gap by QSGW: 1.57 eV, indirect, from a point near k = (0, 0.15, 0) to a point near k = (0.27, 0, 0.38). The least direct gap is 1.98 eV, at a point near k = (0.34, 0, 0.35). Here k is in the reciprocal axes of the conventional cell.", "Between the two edge states HSE06 gives a gap of 1.19 eV, one step of GW from it gives 1.48 and QSGW gives 1.57.", "Spin–orbit coupling narrows r²SCAN's gap by 0.13 eV, which isn't included."], "on_the_method": {"caveats": ["The numerical error is about ±0.15 eV, its largest part from interpolating between the mesh's k-points."], "uncertainty_of_the_calculation": {"band gap": "0.15 eV"}}}, "run_times": {"this_calculation": ["Our DFT code, G₀W₀@HSE06 quasiparticle energies with their ground state (6 atoms, 24 k-points, 534 bands, 100 eV screening cutoff): 7.3 min on 16 vCPUs (AMD EPYC).", "Our DFT code, G₀W₀@HSE06 quasiparticle energies with their ground state (6 atoms, 80 k-points, 534 bands, 100 eV screening cutoff): 16 min on 60 vCPUs (AMD EPYC).", "Our DFT code, G₀W₀@r²SCAN quasiparticle energies with their ground state, 3 runs (6 atoms, 3 k-points): from 35 s (534 bands, 100 eV screening cutoff) to 2.8 min (1,085 bands, 165 eV screening cutoff) on 4 vCPUs (Intel Xeon), summing to 4.4 min.", "Our DFT code, G₀W₀@r²SCAN quasiparticle energies with their ground state (6 atoms, 3 k-points, 2,093 bands, 260 eV screening cutoff): 1.7 min on 16 vCPUs (AMD EPYC).", "Our DFT code, r²SCAN+rVV10 single point with band energies (6 atoms, 120 k-points, bands at 28 k-points): 36 s on 4 vCPUs (Intel Xeon).", "Our DFT code, r²SCAN single point, 2 runs (6 atoms): 11 s (48 k-points) and 19 s (200 k-points) on 4 vCPUs (Intel Xeon).", "Our DFT code, r²SCAN single point with band energies, 5 runs (6 atoms, 48 k-points): from 8 s (bands at 5 k-points) to 25 s (bands at 88 k-points) on 4 vCPUs (Intel Xeon), summing to 71 s.", "Our DFT code, r²SCAN+SOC single point with band energies (6 atoms, 48 k-points, with a search for the band edges over many further k-points): 2.2 min on 16 vCPUs (AMD EPYC)."]}}